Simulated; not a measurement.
{"formula": "Ca2Pt3AuSn4", "space_group": "P-4m2", "property": "Mössbauer parameters", "of": {"nucleus": "119Sn"}, "method": {"name": "r²SCAN", "program": "dft", "known_error": "In our tests its isomer shifts missed 27 measured ones by 0.12 mm/s on average, and its splittings were typically a quarter off, and too large for tin(II)."}, "notes": ["The parameters are for atoms at rest. Velocities are for the γ ray of 23.87 keV. The splitting has the sign of eQVzz, for the excited level's tabulated quadrupole moment Q of −132 mb (Stone, IAEA, INDC(NDS)-0833, 2021). A site's number counts its element's sites in the structure's order.", "The isomer shift is against CaSnO₃ or SnO₂, from the density at the nucleus by a straight line that is fitted to the measured shifts of 27 sites. How well it ranks similar crystals hasn't been tested.", "Spin–orbit coupling is left out, which can move the gradients at and beside Pt, Au and Sn. In our tests it moved some heavy elements' by next to nothing, and Bi's in Bi₂Se₃ by over half."], "structure": {"cell": {"a": 4.603, "c": 10.74}, "sites": [["Ca", "2g", 0, 0.5, 0.243], ["Pt", "1a", 0, 0, 0], ["Pt", "2g", 0, 0.5, 0.6267], ["Au", "1b", 0.5, 0.5, 0], ["Sn", "1c", 0.5, 0.5, 0.5], ["Sn", "1d", 0, 0, 0.5], ["Sn", "2g", 0, 0.5, 0.8686]], "relaxed_in": "r²SCAN", "starting_structure": "a calculated one from the Alexandria database"}, "values": {"sites": {"Sn1": {"isomer_shift_mm_per_s": 1.63, "quadrupole_splitting_mm_per_s": 0.6, "Vzz_1e21_V_per_m2": -7.21, "asymmetry": 0, "Vzz_axis": "along c"}, "Sn2": {"isomer_shift_mm_per_s": 1.63, "quadrupole_splitting_mm_per_s": 0.64, "Vzz_1e21_V_per_m2": -7.76, "asymmetry": 0, "Vzz_axis": "along c"}, "Sn3": {"isomer_shift_mm_per_s": 1.7, "quadrupole_splitting_mm_per_s": -0.33, "Vzz_1e21_V_per_m2": 3.85, "asymmetry": 0.38, "Vzz_axis": "at right angles to c"}}, "mean_isomer_shift_mm_per_s": 1.67}, "ground_state": {"method": "r²SCAN", "program": "dft", "energy_above_hull_meV_per_atom": 60, "magnetic_order": "none"}, "notes_on_the_results": {"notes": ["By Löwdin's projections, Sn1's valence shell holds 1.41 s and 2.81 p electrons, of which the p orbital along the axis of Vzz holds 1.06 electrons, and the two across it 0.87 each on average; Sn2's valence shell holds 1.41 s and 2.81 p electrons, of which the p orbital along the axis of Vzz holds 1.07 electrons, and the two across it 0.87 each on average; Sn3's valence shell holds 1.48 s and 3.01 p electrons, of which the p orbital along the axis of Vzz holds 1.03 electrons, and the two across it 0.99 each on average. These counts move charge from anions to cations, so they compare only between sites with like neighbours, and to about 0.03 electron. In our tests an imbalance of under 0.2 electron followed the gradient poorly. In a few test crystals an s electron was worth about +3.6 mm/s of shift, and a p electron −0.4."]}, "run_times": {"this_property": ["r²SCAN single point with electric field gradients (10 atoms, 1,690 k-points): 20 s on 16 vCPUs (AMD EPYC).", "r²SCAN single point with electric field gradients (10 atoms, 784 k-points): 42 s on 4 vCPUs (AMD EPYC).", "r²SCAN single point (10 atoms, 384 k-points): 46 s on 4 vCPUs (AMD EPYC).", "Together these used 11 vCPU-minutes."]}}